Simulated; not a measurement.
{"formula": "Co4Be3B", "space_group": "P4/mmm", "property": "orbital make-up of the electronic states", "method": {"name": "r²SCAN, with Löwdin's projections of the states", "program": "our DFT code", "known_error": "In our tests on 61 crystals, our DFT code and VASP agreed within 0.05 eV on a centre and 1 point on a share nine times in ten, but another choice of orbitals often changes a share by 10 to 60% of itself, and typically moves a centre by 0.1 eV, or by 0.3 for an early metal's d and 0.7 for a metal's p."}, "notes": ["Our DFT code projects the states on free atoms' orbitals, made orthogonal by Löwdin's method, and our own script averages over energy, so counts and shares are approximate.", "A shell's centre is the mean energy of the middle 80% of its filled states, over all its element's atoms, and its marks are the means around their 10% and 90% points. Its count includes its share of the bonds, so a formally empty shell has one too.", "Energies are from the Fermi level, and states are counted down to −12 eV, or −17 for B 2p. A shell may have gaps between its marks, so its centre is a mean and needn't be a level. Weight in a distant band can pull a mark far out, and the centre too.", "Densities of states are of both spins, and are converged to about 5%, except beside narrow peaks and in dips. Those at the Fermi level are averaged over about 0.1 eV, so beside a steep edge they take in its tail.", "The rest of the states lies in shells that aren't named, such as most elements' outer s, or in no orbital, as between the atoms. Most metals' empty p shells aren't projected on, so their neighbours' counts and shares take in part of that weight.", "The remaining notes are on the crystal's structure and ground state.", "r²SCAN puts the magnetic metals Cr, Fe and Co too low in energy beside many of their compounds, so one that has been made can seem unstable, most of all where that element is among its competing phases."], "caution": "The crystal's structure or ground state is in some doubt; see the notes after the results.", "values": {"filled_shells": {"Co 3d": {"electrons_per_atom": 7.9, "centre_eV": -1.88, "lower_mark_eV": -4.4, "upper_mark_eV": -0.4}, "B 2p": {"electrons_per_atom": 2.5, "centre_eV": -4.98, "lower_mark_eV": -8.7, "upper_mark_eV": -1.7}}, "states_at_the_fermi_level_per_eV_per_atom": 0.48, "mean_states_per_eV_per_atom_in_ranges_from_the_fermi_level": {"−1.5 to 0 eV": 1.27, "−0.3 to 0 eV": 0.88, "0 to 0.3 eV": 0.38, "0 to 1.5 eV": 0.34}, "shares_at_the_fermi_level_percent": {"Co 3d": 85, "B 2p": 2, "the rest": 13}, "states_at_the_fermi_level_per_eV_per_atom_of_its_element": {"Co 3d": 0.82, "B 2p": 0.073}}, "structure": {"cell": {"a": 2.522, "c": 10.322}, "sites": [["Co", "2g", 0, 0, 0.1286], ["Co", "2g", 0, 0, 0.3864], ["Be", "1c", 0.5, 0.5, 0], ["Be", "2h", 0.5, 0.5, 0.2558], ["B", "1d", 0.5, 0.5, 0.5]], "relaxed_in": "r²SCAN", "starting_structure": "a calculated one from the Alexandria database"}, "ground_state": {"method": "r²SCAN", "program": "our DFT code", "energy_above_hull_meV_per_atom": 41, "magnetic_order": "antiferromagnetic", "kind_of_order_is_decided_in_this_method": false}, "notes_on_the_results": {"notes": ["Within 1.5 eV of the Fermi level the density of states, per eV and atom and averaged over about 0.1 eV, is highest (1.67) at −1.00 eV. It stays above half of that from −2.08 to −0.12 eV, which reaches beyond those 1.5 eV. Within 1.5 eV of the Fermi level it is lowest (0.23) at +0.80 eV.", "The remaining notes are on the crystal's structure and ground state.", "The magnetic order is undecided, since the lowest states are too close to rank with confidence. DFT often gives a metal weak moments that the real one lacks, so this one's may not be real."]}, "run_times": {"this_property": ["Our DFT code, r²SCAN single point with density of states (8 atoms, 784 k-points, 4,732-point k-mesh for the density of states, spin-polarised): 41 s on 16 vCPUs (Intel Xeon)."]}}